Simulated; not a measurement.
{"formula": "K2NpSbSe4", "space_group": "P2/m", "property": "band gap", "method": {"name": "HSE06, without phonons or spin–orbit coupling", "program": "dft", "known_error": "We have no test on such magnets, and in our tests on four magnetic dioxides of actinides HSE06 missed the measured gap by 0.3 eV on average."}, "notes": ["The least direct gap is taken within one spin.", "HSE06 with spin–orbit coupling isn't set up here for magnets.", "Spin–orbit coupling, which is left out, splits a partly filled f shell, and may change this gap markedly.", "Coordinates of k are in the reciprocal axes of the conventional cell.", "The remaining notes are on the crystal's structure and ground state.", "A partly filled 5f shell has several states in r²SCAN, and a calculation can end in one that is up to 0.1 eV per atom above the lowest, with another gap and another ranking of the magnetic orders.", "The ground state's moments on neptunium are the spins alone, without the orbital moments that spin–orbit coupling brings. The real moments on neptunium, and their order, may be quite different, or they may vanish.", "r²SCAN puts the filled 5f levels of neptunium too high and the empty ones too low, so the real gap may be much wider than r²SCAN's.", "r²SCAN+rVV10 can choose the wrong magnetic order, or give one to a crystal that really has none."], "caution": "The crystal's structure or ground state is in some doubt; see the notes after the results.", "structure": {"cell": {"a": 7.396, "b": 4.245, "c": 7.936, "beta": 107.95}, "sites": [["K", "1a", 0, 0, 0], ["K", "1e", 0.5, 0.5, 0], ["Np", "1f", 0, 0.5, 0.5], ["Sb", "1g", 0.5, 0, 0.5], ["Se", "2m", 0.2414, 0, 0.711], ["Se", "2n", 0.2668, 0.5, 0.2891]], "relaxed_in": "r²SCAN+rVV10", "starting_structure": "a calculated one from the Alexandria database"}, "values": {"band_gap_eV": 1.55, "gap_type": "indirect", "valence_top_at": "Γ", "conduction_bottom_at": "zone-boundary point k = (0.5, 0, 0)", "least_direct_gap_eV": 1.66, "least_direct_gap_at": "zone-boundary point k = (0.5, 0, 0)", "band_gap_with_spin_orbit_eV": null}, "ground_state": {"method": "r²SCAN+rVV10", "program": "dft", "energy_above_hull_meV_per_atom": 13, "band_gap_eV": 0.46, "magnetic_order": "ferromagnetic", "kind_of_order_is_decided_in_this_method": false}, "notes_on_the_results": {"notes": ["Both edges belong to the majority spin.", "The remaining notes are on the crystal's structure and ground state.", "The magnetic order is undecided, since the states that were compared may fill their orbitals differently."]}, "run_times": {"this_property": ["HSE06 single point with band energies, 2 runs (8 atoms, 45 k-points, bands at 8 k-points, spin-polarised): 4.8 to 5.9 min each on 16 vCPUs.", "PBEsol+U single point, 2 runs (8 atoms, 12 k-points, spin-polarised): 17 s to 2.4 min each on 4 vCPUs (Intel Xeon).", "PBEsol+U search for the lowest filling of the orbitals (8 atoms, 12 k-points, spin-polarised, light settings): 3.2 min on 4 vCPUs (Intel Xeon).", "Together these used 3.2 vCPU-hours."]}}